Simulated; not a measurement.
{"formula": "Li3BS3", "space_group": "Pnma", "property": "Bader charges", "method": {"name": "r²SCAN, with Bader's analysis of the density", "program": "our DFT code", "known_error": "In our tests on over 100 crystals, our DFT code's and VASP's mean charges of an element differed by 0.01 e in the median, and by about 0.3 e at most, in perchlorates, where our DFT code's match a calculation with all the electrons."}, "notes": ["A Bader charge is not an oxidation state: in a salt it's usually smaller, and in an alloy it also counts how the atoms share the space.", "Our own script averages the atoms' charges, and gives any maximum of the density on a bond between two like atoms of a non-metal or metalloid to those atoms.", "The remaining notes are on the crystal's structure and ground state.", "The gap in r²SCAN is typically 20 to 30% too narrow, by our tests."], "caution": "The crystal's structure or ground state is in some doubt; see the notes after the results.", "structure": {"cell": {"a": 8.117, "b": 10.099, "c": 6.164}, "sites": [["Li", "4c", 0.0045, 0.25, 0.0479], ["Li", "8d", 0.17, 0.5095, 0.6039], ["B", "4c", 0.3809, 0.25, 0.8824], ["S", "4c", 0.2976, 0.25, 0.1584], ["S", "8d", 0.078, 0.5939, 0.2417]], "relaxed_in": "r²SCAN", "starting_structure": "a measured one from the Crystallography Open Database"}, "values": {"mean_charges_e": {"Li": 0.89, "B": 1.75, "S": -1.48}, "mean_basin_volumes_Å3": {"Li": 3.8, "B": 4.7, "S": 36.7}}, "ground_state": {"method": "r²SCAN", "program": "our DFT code", "energy_above_hull_meV_per_atom": 0, "magnetic_order": "none"}, "notes_on_the_results": {"notes": ["The remaining notes are on the crystal's structure and ground state.", "Only estimates put some other structures of this formula higher, so one may still be lower. They rest partly on a stored DFT result in ABINIT's r²SCAN, shifted by a fit to the scale of our DFT code's r²SCAN, and partly on a structure that a learned potential relaxed, and DFT didn't."]}, "run_times": {"this_property": ["Our DFT code, r²SCAN single point with Bader charges (28 atoms, 72 k-points): 10 s on 16 vCPUs (AMD EPYC)."]}}